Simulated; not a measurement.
{"formula": "BaAg9In4", "space_group": "I4/mcm", "property": "Bader charges", "method": {"name": "r²SCAN, with Bader's analysis of the density", "program": "our DFT code", "known_error": "In our tests on over 100 crystals, our DFT code's and VASP's mean charges of an element differed by 0.01 e in the median, and by about 0.3 e at most, in perchlorates, where our DFT code's match a calculation with all the electrons."}, "notes": ["Sites are numbered by element in the order of the structure's list, and are given only where an element's atoms differ by 0.05 e or more.", "A Bader charge is not an oxidation state: in a salt it's usually smaller, and in an alloy it also counts how the atoms share the space.", "Our own script averages the atoms' charges, and gives any maximum of the density on a bond between two like atoms of a non-metal or metalloid to those atoms.", "Electrons between the atoms, as in an electride, count as an atom's unless the density has a maximum there."], "values": {"mean_charges_e": {"Ba": 1.35, "Ag": -0.26, "In": 0.25}, "charges_of_unlike_sites_e": {"Ag1": -0.18, "Ag2": -0.27, "Ag3": -0.27}, "mean_basin_volumes_Å3": {"Ba": 29.2, "Ag": 20.5, "In": 21.6}}, "structure": {"cell": {"a": 9.416, "c": 13.539}, "sites": [["Ba", "4a", 0, 0, 0.25], ["Ag", "4d", 0, 0.5, 0], ["Ag", "16k", 0.0594, 0.2028, 0], ["Ag", "16l", 0.1159, 0.6159, 0.3203], ["In", "16l", 0.1823, 0.6823, 0.1207]], "relaxed_in": "r²SCAN", "starting_structure": "a calculated one from the Alexandria database"}, "ground_state": {"method": "r²SCAN", "program": "our DFT code", "energy_above_hull_meV_per_atom": 7, "magnetic_order": "none"}, "run_times": {"this_property": ["Our DFT code, r²SCAN single point with Bader charges (28 atoms, 144 k-points): 53 s on 16 vCPUs (Intel Xeon)."]}}